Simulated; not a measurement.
{"formula": "Rb2HgNpCl6", "space_group": "R3", "property": "orbital make-up of the electronic states", "method": {"name": "r²SCAN+U (U = 1 eV on Np), with Löwdin's projections of the states", "program": "dft", "known_error": "We haven't tested it with a U on an f shell, and without a U another choice of orbitals often changes a share by 10 to 60% of itself, and typically moves a centre by 0.1 eV, or by 0.3 for an early metal's d and 0.7 for a metal's p."}, "notes": ["The DFT code projects the states on free atoms' orbitals, made orthogonal by Löwdin's method, and our own script averages over energy, so counts and shares are approximate.", "A shell's centre is the mean energy of the middle 80% of its filled states, over all its element's atoms, and its marks are the means around their 10% and 90% points. Its count includes its share of the bonds, so a formally empty shell has one too.", "Energies are from the valence-band top, and states are counted down to −12 eV, or −17 for Rb 4p, Hg 5d, Np 6d and Cl 3p. A shell may have gaps between its marks, so its centre is a mean and needn't be a level. Weight in a distant band can pull a mark far out, and the centre too.", "The U lowers the filled states of the shell that it acts on and raises the empty ones, so these figures depend on its size.", "In reality the 5f states of Np are much changed by spin–orbit coupling and by correlation, which are left out, so their figures are only a rough guide.", "The shares of the highest filled and the lowest empty state are means over any states that are degenerate with them. Those within 0.3 eV can differ, since a flatter band nearby can outweigh that state.", "The d shell of Np is wide enough to take in part of the neighbours' states, so its weight in the filled states can be too high.", "These states are calculated without spin–orbit coupling, which would split Hg 5d and Rb 4p.", "The remaining notes are on the crystal's structure and ground state.", "The ground state's moments on neptunium are the spins alone, without the orbital moments that spin–orbit coupling brings. The real moments on neptunium, and their order, may be quite different, or they may vanish.", "r²SCAN+U can choose the wrong magnetic order, or give one to a crystal that really has none."], "caution": "Some of these results are doubtful; see the notes after them.", "structure": {"cell": {"a": 8.018, "c": 21.967}, "sites": [["Rb", "3a", 0, 0, 0], ["Rb", "3a", 0, 0, 0.4734], ["Hg", "3a", 0, 0, 0.1755], ["Np", "3a", 0, 0, 0.6674], ["Cl", "9b", 0.0206, 0.75, 0.5957], ["Cl", "9b", 0.0664, 0.3915, 0.401]], "relaxed_in": "r²SCAN+U (U = 1 eV on Np)", "starting_structure": "a calculated one from the Alexandria database"}, "values": {"filled_shells": {"Rb 4p": {"electrons_per_atom": 6.0, "centre_eV": -9.52, "lower_mark_eV": -9.6, "upper_mark_eV": -9.4}, "Hg 5d": {"electrons_per_atom": 10.0, "centre_eV": -3.74, "lower_mark_eV": -3.8, "upper_mark_eV": -3.7}, "Np 6d": {"electrons_per_atom": 2.1, "centre_eV": null, "lower_mark_eV": null, "upper_mark_eV": -2.5}, "Np 5f": {"electrons_per_atom": 3.8, "centre_eV": -1.34, "lower_mark_eV": -2.2, "upper_mark_eV": -0.7}, "Cl 3p": {"electrons_per_atom": 5.5, "centre_eV": -2.09, "lower_mark_eV": -3.1, "upper_mark_eV": -1.3}}, "shares_within_0.3_eV_of_the_valence_band_top_percent": {"Cl 3p": 16, "Np 5f": 3, "Np 6d": 1, "the rest": 80}, "shares_within_0.3_eV_of_the_conduction_band_bottom_percent": {"Np 5f": 84, "Cl 3p": 13, "the rest": 2}, "shares_of_the_highest_filled_state_percent": {"Cl 3p": 20, "Np 5f": 10, "the rest": 70}, "shares_of_the_lowest_empty_state_percent": {"Np 5f": 85, "Cl 3p": 12, "the rest": 3}, "other_spins_edge_below_the_valence_band_top_eV": 0.05, "other_spins_edge_above_the_conduction_band_bottom_eV": 0.65, "top_and_bottom_have_opposite_spins": false}, "ground_state": {"method": "r²SCAN+U", "program": "dft", "energy_above_hull_meV_per_atom": 103, "magnetic_order": "ferromagnetic", "kind_of_order_is_decided_in_this_method": false}, "notes_on_the_results": {"notes": ["Part of Np 6d lies far down, among the s bands, which pull its lower mark down to −14.4 eV, and can pull its centre too, which comes out at −4.92 eV, so neither is given as a value.", "The highest energy at which Rb 4p holds most of the states is −9.39 eV, and the next band begins 5.55 eV above that.", "The rest of the states lies in shells that aren't named, such as most elements' outer s, or in no orbital, as between the atoms. At the valence-band top it is so large that the named shells are a poor description. Most metals' empty p shells aren't projected on, so their neighbours' counts and shares take in part of that weight.", "The remaining notes are on the crystal's structure and ground state.", "The magnetic order is undecided, since the lowest states are too close to rank with confidence. The spins lie 8.0 Å or more apart and hardly couple, so they would be paramagnetic at all but the lowest temperatures.", "The electrons with a U may settle in several states, and this is the lowest that a search found in this cell."]}, "run_times": {"this_property": ["r²SCAN+U single point with density of states (10 atoms, 4×4×4 k-mesh, 9×9×9 k-mesh for the density of states, spin-polarised): 98 s on 16 vCPUs (Intel Xeon)."]}}